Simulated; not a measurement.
{"formula": "SrAu2O4", "space_group": "I4_1/a", "property": "point defect", "of": {"defect": "Cl on O's site"}, "method": {"name": "HSE06 supercell at one k-point, with the atoms held where r²SCAN left them after a search in PBEsol, and corrected for its size", "program": "VASP 6.6.1, with our DFT code for the band gap and the permittivities, and pydefect 0.10.1 for the correction", "known_error": "Twenty donors' levels were 0.13 eV from measured ones on average, but the eight deeper than 0.1 eV were 0.3 off and the worst 1.2."}, "notes": ["Charges from +1 to −1 were calculated, in a supercell of 70 atoms whose images lie 10.2 Å apart. There, at one mean-value k-point, away from Γ, VASP relaxed eleven defect structures with PBEsol, and then, with r²SCAN, the best at each charge that the defect held. A relaxation stops, often at its first step in the second functional, once it is predicted to gain under 4 meV more in the first or 8 meV in the second, and that gain is counted. One that runs out of steps may have up to 50 meV left. The size correction (after Kumagai and Oba) uses a static permittivity of 8.9 to 10.8 by axis.", "Each charge's spin was chosen at a k-point that splits degenerate levels, and in PBEsol unless another came close there, so a higher one may be the true one. Only the nearest neighbours are listed, so longer bonds may be left out.", "The remaining notes are on the crystal's structure and ground state.", "In our tests on compounds of Rh, Ir, Pd, Pt or Au with oxygen or a halogen, the gap in r²SCAN was typically 30 to 50% narrower than HSE06's, which may itself be too wide.", "With spin–orbit coupling a gap in r²SCAN is usually too narrow, so it needn't be nearer the real one than the gap without."], "caution": "Some of these results are doubtful; see the notes after them.", "values": {"host_band_gap_eV": 3.25, "stable_charges": [1, 0, -1], "transition_levels": [{"charges": "+1/0", "above_valence_band_eV": 2.49, "below_conduction_band_eV": 0.76}, {"charges": "0/-1", "above_valence_band_eV": 2.64, "below_conduction_band_eV": 0.62}]}, "structure": {"origin_choice": 2, "cell": {"a": 6.213, "c": 10.188}, "sites": [["Sr", "4a", 0, 0.25, 0.125], ["Au", "8d", 0, 0, 0.5], ["O", "16f", 0.151, 0.4692, 0.3268]], "relaxed_in": "r²SCAN", "starting_structure": "a measured one from the Crystallography Open Database"}, "ground_state": {"method": "r²SCAN", "program": "our DFT code", "energy_above_hull_meV_per_atom": 0, "magnetic_order": "none"}, "notes_on_the_results": {"notes": ["VASP then ran HSE06 on three of the defect's structures and on the perfect cell, with the atoms held. Those are the states that were stable in r²SCAN or might become so, and the hybrid hasn't tested any other charge. The valence-band top is the perfect cell's highest level, moved by r²SCAN's step from its k-point to the true top, and the gap of 3.3 eV is HSE06's by our DFT code. These values leave out spin–orbit coupling, which narrows the ground state's gap by 0.11 eV.", "As the Fermi level rises through the gap, the defect's charge goes from +1 to 0, then −1. (+1/0) lies 2.49 eV above the valence-band top and 0.76 eV below the conduction-band bottom. (0/−1) lies 2.64 eV above the valence-band top and 0.62 eV below the conduction-band bottom.", "Counting from the valence-band top, the study from r²SCAN's energies, in the same gap, has (+1/0) at 2.36 eV; (0/−1) at 2.72 eV.", "At a charge of +1, it has 2 Au at 2.26 Å and 2 Sr at 2.83 to 2.86 Å, where O had 2 Au at 2.01 Å and 2 Sr at 2.61 to 2.64 Å. At a charge of 0, with one unpaired electron and 44% of the atoms' spin on one Au, it has 2 Au at 2.26 to 2.31 Å and 2 Sr at 2.80 to 2.84 Å, where O had 2 Au at 2.01 Å and 2 Sr at 2.61 to 2.64 Å. At a charge of −1, with two unpaired electrons and 49% of the atoms' spin on two Au, it has 2 Au at 2.33 to 2.41 Å, 2 Sr at 2.72 to 2.77 Å and 2 O at 2.82 Å, where O had 2 Au at 2.01 Å, 2 Sr at 2.61 to 2.64 Å and 2 O at 2.71 Å, and lies 0.3 Å off the site.", "At a charge of 0, HSE06 leaves a force of 0.9 eV/Å, net of any in the perfect cell, on an atom, so that state might gain up to some tenths of an eV by relaxing.", "The charge 0 is stable by only 0.07 eV, which is within this method's error, so it may not be stable at all. HSE06 often makes so wide a gap too narrow, by a few tenths of an eV or, in the widest, by over 2 eV, so levels may lie further from one edge or both than is given, and one just inside the true gap may be missed."]}, "run_times": {"this_property": ["Our DFT code, r²SCAN single point (14 atoms, 4×4×4 k-mesh): 8 s on 4 vCPUs (AMD EPYC).", "Our DFT code, HSE06 single point with band energies (14 atoms, 4×4×4 k-mesh, bands at 2 k-points): 44 s on 16 vCPUs (AMD EPYC).", "Our DFT code, r²SCAN single point with band energies (14 atoms, 5×5×5 k-mesh, bands at 4 k-points): 10 s on 4 vCPUs (AMD EPYC).", "Our DFT code, r²SCAN DFPT Γ-point phonons, permittivity and Born charges with their ground state (14 atoms, 75 k-points, further k-points of its own for the field's response): 20 s on 16 vCPUs (AMD EPYC).", "pydefect, finite-size charge corrections, 13 runs: 2 to 3 s each on 4 vCPUs (AMD EPYC), summing to 31 s.", "Its runs, timed or not, include those on the perfect crystal, and the semilocal search for the defect's structures."]}}